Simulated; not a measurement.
{"formula": "Be2Ge2AsP3", "space_group": "C2", "property": "electronic permittivity and Born charges", "method": {"name": "HSE06 perturbation theory, with the ions held, on the structure from r²SCAN", "program": "dft", "known_error": "In our tests of HSE06 on 19 crystals without moments, the electronic permittivity was typically 2% from the measured one, and at worst 35% too low."}, "notes": ["Those differ slightly, which adds to the error of any difference between the runs, and can by itself fail a check.", "The structure's stability wasn't tested in HSE06."], "caution": "Some of these results are doubtful; see the notes after them.", "values": {"electronic_permittivity": null, "refractive_index": null, "principal_refractive_indices": null, "birefringence": null, "reflectance_below_the_gap": null, "electronic_polarisability_Å3_per_formula_unit": null, "electronic_permittivity_tensor": null, "born_charges_e": null}, "structure": {"cell": {"a": 11.739, "b": 5.235, "c": 5.241, "beta": 116.47}, "sites": [["Be", "4c", 0.1283, 0, 0.87], ["Ge", "4c", 0.1265, 0.513, 0.3815], ["As", "2a", 0, 0.2265, 0], ["P", "2b", 0, 0.7838, 0.5], ["P", "4c", 0.2499, 0.2571, 0.7739]], "relaxed_in": "r²SCAN", "starting_structure": "a calculated one from the Open Quantum Materials Database"}, "ground_state": {"method": "r²SCAN", "program": "dft", "energy_above_hull_meV_per_atom": 4, "magnetic_order": "none"}, "notes_on_the_results": {"notes": ["The numbers that follow are only as calculated, and are too unsure to count as results. The response to a field didn't converge with the k-points of our usual mesh, nor with those of a finer one.", "Electronic permittivity ε∞, with the ions held: 9.43 along b, and from 9.29 to 9.52 in the plane of a and c, with a mean of 9.41. Well below the gap and above the vibrations, the mean gives a refractive index of 3.068, and the birefringence is 0.037.", "Born charges in e, as means over directions: Be +0.98, Ge +1.91, As −1.18 (principal values −1.60, −1.03 and −0.91), P1 −1.57 (principal values −1.86, −1.43 and −1.40), P2 −1.53 (principal values −1.86, −1.44 and −1.28).", "Where the gap without exact exchange is narrow or closed, as it is here, HSE06's electronic permittivity can be far off.", "The remaining notes are on the crystal's structure and ground state.", "At its size, the gap in r²SCAN is typically 20 to 40% too narrow, by our tests, and can be under half the real one."]}, "run_times": {"this_property": ["HSE06 single point (8 atoms, 60 k-points): 15 s on 16 vCPUs (AMD EPYC).", "HSE06 DFPT permittivity and Born charges with their ground state (8 atoms, 60 k-points): 8.7 min on 16 vCPUs (AMD EPYC).", "HSE06 DFPT permittivity and Born charges with their ground state (8 atoms, 245 k-points): 20 min on 32 vCPUs (AMD EPYC).", "r²SCAN DFPT permittivity and Born charges with their ground state (8 atoms, 60 k-points): 27 s on 16 vCPUs (AMD EPYC).", "r²SCAN DFPT permittivity and Born charges with their ground state (8 atoms, 147 k-points, 9×9×9 k-mesh for the density and further k-points of its own for the field's response): 2.5 min on 4 vCPUs (AMD EPYC 9R45).", "r²SCAN DFPT permittivity and Born charges with their ground state (8 atoms, 245 k-points): 15 s on 16 vCPUs (AMD EPYC).", "Together these used 13 vCPU-hours."]}}